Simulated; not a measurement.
{"material": "amorphous SiO₂/largely crystalline HfO₂ with an oxide layer of 75% Gd and 25% Ba", "family": "dipole layers between amorphous silica and largely crystalline hafnia", "design": {"dopant": "Ba", "codopant": "Gd", "share": 75}, "added_cations_1e14_per_cm2": {"Ba": 1.81, "Gd": 5.44}, "method": "Learned potentials made this structure. NEP89 quenched the two films, and PET-MAD relaxed them, and then, with every mass set to 25 u, melted the middle of the stack at 5000 K, held it at 3200 K for 4.5 ps, cooled it to 1400 K in 9 ps and then to 100 K, and relaxed it. r²SCAN in VASP at 420 eV (PAW, Γ point, dipole correction) then relaxed it for up to 12 steps, towards 0.12 eV/Å. Atoms tagged 0 stayed where the potentials put them, and those tagged 2 moved as one body. A threshold shift is the vacuum step of a blank, which is the same stack with a layer of HfO₂, less this stack's. The learned potential is poor for open 4f shells, so it melted Y in place of Gd, and only the DFT relaxation tells the two apart. There Gd is trivalent, with its 4f electrons held in the core, so their levels are left out of the gap. Our DFT code has no PAW file of Eu, Gd or Yb with 4f in the core, so VASP calculated these cells. The undoped ones are our DFT code's.", "check_against_measurements": "This method missed its check: for six elements, differences between mean shifts were 0.32 V off, where 0.25 was allowed and predicting no change gives 0.44. That supports a large change's direction, and not its size. The other quantities are unchecked. No measured shift was compared for Ba. Measured with Gd alone, in other stacks: about −0.35 V from a cap of unknown dose, though +0.11 V without the gate's silicon overlayer (Caraveo-Frescas et al., Applied Physics Letters, 2012).", "limits": "There is no silicon channel, gate metal or fixed charge, and the layer was put at the interface by hand. The potentials have no explicit long-range electrostatics. PET-MAD's energies favour large dipoles more than r²SCAN's do, so it probably exaggerates differences between layers. The slab's free faces can set its gap. The melt's height is fixed by an assumed volume for each oxide, which the added thickness mostly repeats.", "note": "This is one small glass. Its step scatters from glass to glass by 0.6 to 1.2 V, depending on the layer, so only the mean of many is a prediction. A state's shares are of its weight inside VASP's PAW spheres, and another division would give other shares.", "zero_of_the_shifts": "The blank only adds HfO₂ to HfO₂, which should shift nothing, yet its vacuum step lies 0.26 ± 0.05 V from that of the stack with no layer, for an unknown cause. So the zero of these shifts is unsure by about that much, and those from the blank were mostly more negative than the measured ones.", "threshold_shift_of_all_cells_V": {"mean": -0.857, "standard_error": 0.074, "cells": 128, "mean_from_the_stack_with_no_layer": -0.592}, "r2SCAN": {"vacuum_step_hafnia_less_silica_eV": -0.002, "slab_gap_eV": 3.929, "highest_filled_state_shares": {"O": 0.9, "Si": 0.0, "Hf": 0.07, "Gd": 0.03, "Ba": 0.0}, "lowest_empty_state_shares": {"O": 0.4, "Si": 0.16, "Hf": 0.21, "Gd": 0.19, "Ba": 0.04}, "threshold_shift_V": -1.005, "largest_force_left_eV_per_angstrom": 0.821, "dopants": {"Ba": {"effective_coordination_number": 4.95, "oxygen_bond_angstrom": 2.669, "share_of_its_oxygens_on_Si": 0.64, "share_of_its_oxygens_on_Hf": 0.55}, "Gd": {"effective_coordination_number": 5.6, "oxygen_bond_angstrom": 2.315, "share_of_its_oxygens_on_Si": 0.43, "share_of_its_oxygens_on_Hf": 0.52}}, "Si_O_Si_bridges": 41, "oxygens_on_one_Si": 14, "O_O_bonds": 0}, "structure_from_the_learned_potentials": {"cell_angstrom": [10.5, 10.5, 29.0], "elements": "O Si O Si O O O O O O Si O Si O O O O Si O Si O O O Si O O Si O O O O Si Si Si O O Si O Si O O O O O O O Si Si Si O Si O Si Si O Si O O O O Si O Si Si O O O O O O Si O O Hf O O Hf Hf Hf Hf O Hf O O Hf O Hf Hf Hf Hf O Hf O O O Hf O O Hf Hf O O O O O O O O O O O Hf Hf O O O O O Hf O Hf Hf O Hf Hf O O O Hf O O O O O O O Hf O O O O O O O O Gd O Gd O Ba Gd O O O O Gd Ba O O O O Gd Gd", "tags": "0111001110100100101001000110011000001110001100011101000001111011111110112112122221121222211112211221122221221212112122212112111222211211111212111111111111111111111", "positions_angstrom": [[3.092, 1.121, 7.405], [0.653, 9.401, 10.426], [5.492, 5.824, 9.175], [6.868, 8.554, 10.99], [2.183, 6.984, 5.614], [3.866, 6.94, 7.655], [1.819, 2.217, 9.424], [10.257, 8.205, 9.74], [2.968, 1.535, 11.695], [9.058, 6.115, 8.323], [1.701, 7.867, 13.057], [5.565, 9.463, 7.247], [1.804, 0.98, 8.371], [0.37, 5.749, 10.315], [3.583, 2.873, 5.591], [0.832, 9.074, 6.253], [8.722, 2.118, 10.276], [8.568, 6.41, 6.813], [1.708, 10.13, 9.365], [7.041, 9.083, 7.809], [3.903, 4.361, 7.888], [9.763, 2.899, 14.492], [1.005, 6.893, 7.926], [4.42, 4.039, 6.374], [9.868, 6.897, 5.924], [5.657, 9.608, 11.362], [9.308, 10.296, 16.92], [9.535, 0.22, 5.245], [8.294, 2.97, 7.874], [0.362, 2.285, 11.723], [2.859, 8.41, 13.994], [8.001, 0.454, 5.777], [0.483, 0.132, 5.979], [3.167, 1.306, 5.8], [6.786, 10.088, 5.039], [8.024, 4.979, 6.19], [1.86, 5.544, 11.02], [6.781, 6.873, 11.072], [8.304, 2.394, 14.036], [7.524, 7.674, 7.055], [7.779, 2.079, 5.599], [0.487, 0.898, 7.426], [7.159, 8.896, 9.406], [8.61, 1.293, 12.779], [7.997, 10.326, 7.306], [5.934, 3.531, 6.581], [3.774, 6.914, 6.01], [7.645, 2.94, 9.405], [1.822, 2.459, 11.054], [1.426, 8.812, 11.718], [7.532, 3.424, 6.522], [5.32, 4.662, 11.527], [3.947, 5.738, 8.761], [5.308, 9.598, 5.65], [4.627, 8.132, 5.299], [0.841, 7.464, 6.402], [4.285, 0.281, 5.233], [6.213, 2.235, 9.484], [7.891, 8.808, 12.204], [10.041, 10.463, 10.911], [9.553, 1.397, 11.428], [4.343, 5.45, 5.546], [10.387, 6.724, 9.078], [6.285, 5.421, 10.486], [7.555, 4.458, 10.117], [1.234, 2.922, 16.28], [2.166, 4.009, 11.328], [2.938, 6.035, 9.939], [8.998, 9.222, 15.758], [1.712, 0.873, 5.168], [0.389, 2.017, 15.276], [7.348, 1.529, 15.027], [3.831, 3.108, 21.954], [6.686, 6.342, 15.914], [2.746, 6.759, 18.18], [9.032, 8.355, 23.908], [1.296, 8.184, 18.471], [10.329, 3.104, 23.537], [2.417, 8.356, 22.436], [5.081, 3.104, 23.538], [6.552, 10.104, 22.146], [10.152, 7.617, 15.81], [5.575, 1.75, 12.679], [9.081, 6.603, 21.951], [9.272, 10.248, 19.854], [9.031, 1.357, 23.908], [10.328, 6.603, 23.536], [10.33, 10.103, 23.537], [7.666, 1.354, 22.433], [3.943, 3.262, 19.821], [2.6, 8.337, 20.316], [6.754, 4.431, 18.59], [7.838, 4.864, 20.314], [9.081, 10.103, 21.951], [3.783, 8.357, 23.912], [5.593, 4.001, 13.361], [10.417, 9.83, 18.027], [3.782, 4.861, 23.912], [2.416, 4.857, 22.437], [3.733, 6.503, 19.868], [5.913, 5.817, 14.179], [0.973, 4.854, 23.959], [3.782, 1.357, 23.911], [9.032, 4.856, 23.909], [1.304, 6.606, 22.148], [5.598, 2.687, 18.738], [9.082, 3.104, 21.95], [6.225, 8.353, 23.956], [10.309, 4.877, 19.693], [6.554, 3.104, 22.148], [4.062, 3.391, 14.402], [5.08, 10.103, 23.538], [3.894, 9.912, 19.785], [8.087, 1.312, 20.369], [6.224, 1.354, 23.959], [8.28, 3.222, 18.208], [1.303, 3.104, 22.149], [1.303, 10.106, 22.148], [7.667, 4.854, 22.433], [7.472, 6.57, 18.212], [2.416, 1.356, 22.437], [9.244, 6.52, 19.637], [10.391, 8.23, 19.998], [7.666, 8.355, 22.433], [6.592, 8.53, 18.501], [6.02, 4.694, 16.719], [5.395, 10.243, 18.438], [3.831, 10.106, 21.953], [5.08, 6.604, 23.537], [6.552, 6.604, 22.146], [3.832, 6.607, 21.952], [0.059, 1.468, 19.516], [2.849, 3.252, 18.263], [0.974, 8.355, 23.96], [5.686, 7.961, 16.644], [3.103, 1.296, 20.129], [9.375, 3.097, 19.832], [7.856, 8.585, 20.115], [1.469, 8.285, 16.356], [0.974, 1.354, 23.961], [2.682, 4.848, 20.41], [6.224, 4.853, 23.959], [8.581, 6.402, 15.297], [5.082, 5.059, 19.583], [0.302, 7.523, 13.862], [6.708, 10.388, 13.422], [5.015, 10.171, 14.635], [3.506, 1.327, 14.089], [7.982, 10.314, 17.9], [2.935, 4.788, 16.324], [1.797, 1.445, 17.927], [5.11, 8.087, 19.719], [9.962, 1.129, 16.335], [3.714, 0.998, 16.41], [10.2, 6.956, 17.757], [3.632, 9.099, 15.999], [8.825, 6.15, 12.732], [7.594, 3.712, 13.446], [1.994, 6.369, 12.381], [2.656, 9.783, 18.207], [1.338, 1.106, 14.376], [4.945, 1.115, 10.758], [5.81, 1.358, 17.018]]}, "structure_after_r2SCAN": {"cell_angstrom": [10.5, 10.5, 29.0], "elements": "O Si O Si O O O O O O Si O Si O O O O Si O Si O O O Si O O Si O O O O Si Si Si O O Si O Si O O O O O O O Si Si Si O Si O Si Si O Si O O O O Si O Si Si O O O O O O Si O O Hf O O Hf Hf Hf Hf O Hf O O Hf O Hf Hf Hf Hf O Hf O O O Hf O O Hf Hf O O O O O O O O O O O Hf Hf O O O O O Hf O Hf Hf O Hf Hf O O O Hf O O O O O O O Hf O O O O O O O O Gd O Gd O Ba Gd O O O O Gd Ba O O O O Gd Gd", "tags": "0111001110100100101001000110011000001110001100011101000001111011111110112112122221121222211112211221122221221212112122212112111222211211111212111111111111111111111", "positions_angstrom": [[3.092, 1.121, 7.405], [0.65, 9.398, 10.325], [5.436, 5.759, 9.307], [6.865, 8.401, 10.977], [2.183, 6.984, 5.614], [3.866, 6.94, 7.655], [1.772, 2.237, 9.39], [10.21, 8.241, 9.645], [3.016, 1.493, 11.579], [9.058, 6.115, 8.323], [1.813, 7.898, 12.935], [5.565, 9.463, 7.247], [1.804, 0.98, 8.371], [0.378, 5.817, 10.376], [3.583, 2.873, 5.591], [0.832, 9.074, 6.253], [8.769, 2.12, 10.306], [8.568, 6.41, 6.813], [1.749, 10.106, 9.302], [7.041, 9.083, 7.809], [3.903, 4.361, 7.888], [9.772, 2.791, 14.694], [1.005, 6.893, 7.926], [4.42, 4.039, 6.374], [9.868, 6.897, 5.924], [5.63, 9.356, 11.428], [9.566, 9.705, 16.762], [9.535, 0.22, 5.245], [8.294, 2.97, 7.874], [0.422, 2.329, 11.72], [2.923, 8.724, 13.742], [8.001, 0.454, 5.777], [0.483, 0.132, 5.979], [3.167, 1.306, 5.8], [6.786, 10.088, 5.039], [8.024, 4.979, 6.19], [1.916, 5.567, 11.02], [6.762, 6.734, 11.139], [8.389, 2.294, 14.037], [7.524, 7.674, 7.055], [7.779, 2.079, 5.599], [0.487, 0.898, 7.426], [7.092, 8.833, 9.397], [8.779, 1.199, 12.805], [7.997, 10.326, 7.306], [5.934, 3.531, 6.581], [3.774, 6.914, 6.01], [7.66, 2.871, 9.413], [1.872, 2.473, 11.014], [1.438, 8.744, 11.565], [7.532, 3.424, 6.522], [5.35, 4.45, 11.651], [3.947, 5.738, 8.761], [5.308, 9.598, 5.65], [4.627, 8.132, 5.299], [0.841, 7.464, 6.402], [4.285, 0.281, 5.233], [6.274, 2.074, 9.427], [8.02, 8.684, 12.049], [10.121, 10.502, 10.851], [9.635, 1.404, 11.431], [4.343, 5.45, 5.546], [10.389, 6.73, 9.076], [6.232, 5.274, 10.595], [7.504, 4.374, 10.114], [1.19, 2.422, 16.568], [2.216, 4.025, 11.317], [2.855, 6.052, 9.839], [9.186, 8.582, 15.678], [1.712, 0.873, 5.168], [0.35, 1.746, 15.372], [7.298, 1.471, 14.908], [4.301, 2.451, 21.719], [7.052, 5.675, 15.89], [3.185, 6.126, 18.011], [9.502, 7.698, 23.674], [1.707, 7.499, 18.265], [10.798, 2.446, 23.302], [2.887, 7.699, 22.201], [5.55, 2.447, 23.304], [7.022, 9.447, 21.912], [10.454, 7.074, 15.667], [5.68, 1.446, 12.51], [9.551, 5.946, 21.716], [9.682, 9.615, 19.656], [9.501, 0.7, 23.674], [10.798, 5.946, 23.302], [10.8, 9.446, 23.303], [8.135, 0.697, 22.198], [4.458, 2.634, 19.603], [3.052, 7.684, 20.105], [7.252, 3.662, 18.418], [8.315, 4.223, 20.101], [9.55, 9.446, 21.717], [4.252, 7.7, 23.677], [5.675, 3.524, 13.413], [10.863, 9.264, 17.674], [4.252, 4.204, 23.678], [2.886, 4.2, 22.202], [4.238, 5.87, 19.661], [5.801, 5.284, 14.347], [1.442, 4.197, 23.724], [4.252, 0.7, 23.676], [9.502, 4.198, 23.675], [1.773, 5.949, 21.913], [6.181, 2.015, 18.777], [9.552, 2.447, 21.716], [6.695, 7.696, 23.722], [10.785, 4.308, 19.508], [7.024, 2.446, 21.913], [4.383, 2.659, 14.616], [5.55, 9.446, 23.303], [4.312, 9.272, 19.545], [8.538, 0.656, 20.172], [6.694, 0.697, 23.725], [8.877, 2.644, 18.021], [1.773, 2.447, 21.915], [1.773, 9.449, 21.914], [8.136, 4.197, 22.198], [7.865, 5.988, 17.969], [2.885, 0.698, 22.202], [9.627, 5.913, 19.444], [10.826, 7.629, 19.754], [8.135, 7.698, 22.199], [6.994, 7.977, 18.244], [6.575, 3.892, 16.542], [5.613, 9.657, 17.96], [4.301, 9.448, 21.718], [5.549, 5.946, 23.302], [7.022, 5.946, 21.912], [4.302, 5.95, 21.718], [0.482, 0.806, 19.376], [3.758, 2.324, 17.764], [1.444, 7.697, 23.726], [6.042, 7.276, 16.533], [3.522, 0.676, 19.92], [9.902, 2.512, 19.644], [8.286, 7.872, 19.93], [1.902, 7.427, 16.091], [1.444, 0.696, 23.726], [3.173, 4.178, 20.12], [6.694, 4.196, 23.724], [8.879, 5.903, 15.059], [5.567, 4.453, 19.316], [0.464, 7.428, 13.719], [6.87, 10.212, 13.376], [5.451, 9.937, 14.884], [3.362, 0.684, 13.896], [8.409, 9.616, 17.92], [2.957, 4.251, 16.25], [2.144, 0.769, 17.834], [5.539, 7.559, 19.508], [9.884, 0.588, 16.044], [3.411, 0.229, 16.071], [10.561, 6.342, 17.562], [4.034, 8.536, 15.991], [8.944, 6.05, 12.536], [7.705, 3.564, 13.316], [2.27, 6.406, 12.33], [2.981, 9.104, 18.047], [1.328, 1.14, 14.248], [4.975, 0.868, 10.633], [5.441, 1.195, 16.578]]}, "run_times": ["melt and quench of 2 cells with the learned potential PET-MAD, 64 runs (163 atoms): 2,073 to 5,103 s each on 4 vCPUs (AMD EPYC, Intel Xeon).", "r²SCAN relaxation in VASP, 128 runs (163 atoms): 1,079 to 4,768 s each on 16 vCPUs (AMD EPYC, Intel Xeon).", "HSE06 single point in VASP, 4 runs (163 atoms): 1,829 to 2,457 s each on 16 vCPUs (AMD EPYC, Intel Xeon)."]}